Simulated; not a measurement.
{"molecule": "MgCp2(OH2)", "what": "The cross section and rate for the ionisation of aquabis(cyclopentadienyl)magnesium by electrons, with its polarisability, in the gas", "formula": "C10H12MgO", "ligands": {"Cp": "cyclopentadienyl", "OH2": "aqua"}, "about": "Each species is calculated as one molecule in vacuum, in its lowest form found. Molecules are chosen to fill series, and some have never been made.", "method": {"structure": "The lowest form found of the neutral, a singlet, from starts that the learned potential OrbMol-v2 proposed. It was relaxed in ωB97X-D3(BJ), in PySCF.", "cross_section": "The binary-encounter-Bethe (BEB) model of Kim and Rudd (Phys. Rev. A 50, 3954), a formula with no fitted constant, on the binding and kinetic energies of Hartree–Fock orbitals from PySCF 2.15.1. Those are in def2-TZVP. The level with the largest share (100%) of the orbital that ωB97X-D3(BJ)'s ion lacks is moved to ωB97M-V's vertical ionisation energy, as is any that lies above that, and the others keep Hartree–Fock's energies, which are often too deep. The rates depend strongly on those levels, so they're rougher than the peak. It's the total over all the ions that a collision gives, but leaves out excitation followed by autoionisation. Orbitals of like energies are listed together. Atoms beyond Ne have that basis uncontracted, and SBKJC core potentials, after Huo and Kim (Chem. Phys. Lett. 319, 576). Ionisation from those cores is left out.", "on_G₀W₀'s_levels": "The same sum, on ωB97X-D3(BJ)'s orbitals in that basis, with their binding energies from PySCF's G₀W₀ (density-fitted, by analytic continuation), and with no level moved. Each estimates a band of the photoelectron spectrum, without spin–orbit coupling, though beyond about 20 eV a real band often breaks up into satellites. Levels that DFT puts deeper than 40 eV only keep DFT's energies, and are marked so. A level's make-up is Löwdin's, in the free atoms' orbitals.", "dipole_and_polarisability": "ωB97M-V without its VV10 term, in PySCF, with all electrons in x2c-TZVPPall and diffuse functions. The polarisability is the electronic part alone, from the dipole in small static fields."}, "checks_against_measurements": ["On 13 measured peak cross sections of main-group molecules (etchants, CO2 and halides of Si, Ga, Ge and Sn), BEB on Hartree–Fock's levels is off by a mean of 1.54 Å² (20.6%), and it misses the limits that were set beforehand (20% in values, 50% in their differences, and 85% of those with the right sign). Its mean signed error is -9.8%, and its largest is 3.71 Å². Its differences between related molecules are 38% off, and 10 of the 11 that are clearly not zero have the right sign. On those 13, BEB on G₀W₀'s levels is off by 22.7%, and misses the limits too. On 7 more (alcohols, oxides of nitrogen and C2H2), which are too few to judge, the two are off by 12.5% and 20.6%, or 16.1% and 19.5% with a rough value for SiMe4.", "The rates, and the cross sections away from the peak, aren't checked.", "On 240 measured photoelectron bands up to 20 eV, of 50 small closed-shell molecules with no metal (matched in order), G₀W₀ is off by a mean of 0.24 eV (1.6%) and at most 1.0 eV, which passes the limit of 3% that was set beforehand. On 58 measured first bands of closed shells, many with heavy atoms, G₀W₀ is off by a mean of 0.15 eV (1.3%) and at most 0.5 eV, which passes the limit of 3% that was set beforehand. Radicals' aren't checked.", "On 16 measured polarisabilities (of hydrides, halides, three metallocenes and OsO4), ωB97M-V is off by a mean of 0.31 Å³ (3.6%), which passes the limit of 6% that was set beforehand, as do its trends. It had no case like this one, so this counts as unchecked."], "vertical_ionisation_energy_eV": {"ωB97M-V": 7.68, "PBE0-D3(BJ)": 7.34, "r²SCAN-D4": 7.19, "B2GP-PLYP-D3(BJ)": 7.51}, "Hartree–Fock_orbitals_[binding_eV,kinetic_eV,electrons]": [[7.6, 30.5, 2, "moved to the ionisation energy"], [7.8, 29.4, 2], [8.6, 26.9, 4], [13.8, 28.0, 2], [13.8, 35.7, 8], [14.4, 34.2, 6], [14.5, 29.8, 4], [16.0, 58.4, 2], [18.2, 54.8, 2], [18.7, 25.8, 4], [19.6, 35.3, 8], [21.5, 48.5, 2], [25.5, 40.8, 8], [31.3, 37.6, 4], [38.6, 71.6, 2], [305.0, 435.9, 20], [561.3, 794.4, 2]], "BEB_cross_section_Å²": {"8 eV": 0.125, "10 eV": 1.76, "12 eV": 3.53, "15 eV": 6.15, "20 eV": 11.5, "30 eV": 19.6, "50 eV": 26.1, "70 eV": 27.3, "100 eV": 26.3, "200 eV": 20.7, "500 eV": 12.0, "1000 eV": 7.28}, "its_peak": {"eV": 71, "Å²": 27.3}, "BEB_rate_coefficient_for_Maxwellian_electrons_m³_per_s": {"kT = 2 eV": {"value": 1.8e-15, "with_the_methods'_highest_and_lowest_ionisation_energies": [1.8e-15, 2.1e-15]}, "kT = 3 eV": {"value": 1e-14, "with_the_methods'_highest_and_lowest_ionisation_energies": [1e-14, 1.1e-14]}, "kT = 5 eV": {"value": 4.9e-14, "with_the_methods'_highest_and_lowest_ionisation_energies": [4.9e-14, 5.1e-14]}, "kT = 10 eV": {"value": 2.1e-13, "with_the_methods'_highest_and_lowest_ionisation_energies": [2.1e-13, 2.2e-13]}}, "on_G₀W₀'s_levels": {"G₀W₀_levels_[binding_eV,kinetic_eV,electrons,make-up]": [[7.7, 32.5, 2, "98% C 2p"], [7.9, 31.3, 2, "99% C 2p"], [8.5, 28.9, 4, "98% C 2p"], [12.6, 37.1, 8, "78% C 2p"], [12.8, 31.0, 4, "81% C 2p"], [13.2, 34.9, 6, "71% C 2p, 26% H 1s"], [13.4, 43.7, 2, "51% O 2p, 45% C 2p"], [14.0, 42.2, 2, "49% O 2p, 43% C 2p"], [16.7, 54.3, 2, "78% O 2p"], [17.0, 26.3, 4, "56% C 2p, 30% H 1s"], [17.4, 36.1, 8, "48% C 2p, 24% C 2s"], [20.3, 49.6, 2, "67% O 2p, 27% H 1s"], [21.9, 41.5, 8, "55% C 2s, 30% C 2p"], [26.3, 38.1, 4, "65% C 2s, 24% C 2p"], [33.8, 72.0, 2, "71% O 2s, 25% H 1s"], [279.1, 435.4, 20, "99% C 1s", "DFT's"], [524.8, 793.8, 2, "100% O 1s", "DFT's"]], "BEB_cross_section_Å²": {"8 eV": 0.106, "10 eV": 1.7, "12 eV": 3.42, "15 eV": 6.98, "20 eV": 13.3, "30 eV": 22.4, "50 eV": 29.4, "70 eV": 30.5, "100 eV": 29.3, "200 eV": 22.8, "500 eV": 13.2, "1000 eV": 7.99}, "its_peak": {"eV": 69, "Å²": 30.5}, "BEB_rate_coefficient_for_Maxwellian_electrons_m³_per_s": {"kT = 2 eV": 1.9e-15, "kT = 3 eV": 1.1e-14, "kT = 5 eV": 5.5e-14, "kT = 10 eV": 2.4e-13}, "agreement": "Its first level, at 7.69 eV, is within 1% of ωB97M-V's vertical ionisation energy. Its peak is 12% above that on Hartree–Fock's levels, and its rate at kT = 3 eV is 7% above theirs."}, "in_ωB97M-V": {"dipole_moment_D": 4.07, "mean_polarisability_Å³": 19.5}, "atoms_in_ωB97X-D3(BJ)_Å": "Mg 0.000 0.000 0.000; C -1.351 0.735 -1.899; C -0.061 1.305 -2.049; C 0.162 2.179 -0.950; C -0.991 2.148 -0.127; C -1.920 1.242 -0.702; H -1.836 0.037 -2.585; H 0.627 1.144 -2.882; H 1.055 2.784 -0.781; H -1.135 2.710 0.796; H -2.912 1.007 -0.314; C 1.845 -0.130 1.553; C 0.746 0.504 2.187; C -0.304 -0.443 2.303; C 0.152 -1.673 1.757; C 1.482 -1.480 1.304; H 2.811 0.328 1.335; H 0.711 1.544 2.514; H -1.282 -0.264 2.751; H -0.415 -2.605 1.720; H 2.136 -2.244 0.874; O 0.191 -1.680 -1.313; H 0.264 -1.490 -2.257; H 0.883 -2.309 -1.072", "run_times": ["ωB97X-D3(BJ) relaxations of a neutral species, with its vibrations, and its single points in four functionals and with spin–orbit coupling, and its ions at that structure, its Hartree–Fock orbitals and its dipole in small fields, in PySCF (24 atoms): 884 s on 16 vCPUs (AMD EPYC).", "ωB97X-D3(BJ) single points of a neutral and its cation, with the neutral's Hartree–Fock orbitals and G0W0 levels, in PySCF (24 atoms): 216 s on 16 vCPUs (AMD EPYC)."]}